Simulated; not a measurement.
{"formula": "Eu3Fe5O12", "space_group": "Ia-3d", "property": "the elastic constants, and the bulk, shear and Young's moduli, in a hybrid", "method": {"name": "small strains in a hybrid, starting from the crystal as relaxed in PBE0", "program": "dft", "run_in": "PBE0", "as_run": ["The DFT code strained the relaxed crystal in PBE0. Its stresses aren't corrected for its coarse k-mesh, since we make no such correction for a magnetic insulator."], "in_general": "The crystal is strained slightly along each independent direction, in the hybrid that relaxed it and its own magnetic order. Each cell's atoms are relaxed on a coarse k-mesh, and r²SCAN's change of stress on a fine one corrects for that, except in a magnetic or correlated insulator, or where a strain nearly closes r²SCAN's gap. The moduli are Hill's means at 0 K. The DFT code relaxes the crystal and each strained cell's atoms, and gives the stresses. Our own scripts combine them and fit the constants."}, "notes": ["The DFT code strained the relaxed crystal in PBE0. Its stresses aren't corrected for its coarse k-mesh, since we make no such correction for a magnetic insulator."], "structure": {"cell": {"a": 12.481}, "sites": [["Eu", "24c", 0.125, 0, 0.25], ["Fe", "16a", 0, 0, 0], ["Fe", "24d", 0.375, 0, 0.25], ["O", "96h", 0.028, 0.0544, 0.6501]], "relaxed_in": "PBE0", "starting_structure": "a measured one from the Crystallography Open Database"}, "values": {"bulk_modulus_in_GPa": 161, "shear_modulus_in_GPa": 78, "Young's_modulus_in_GPa": 200}, "notes_on_the_results": {"notes": ["Elastic constants in GPa (atoms relaxed under strains of about 1%): C₁₁ = 268, C₁₂ = 107, C₄₄ = 75.5.", "A polycrystal, by Hill's mean: bulk modulus 161 GPa, shear modulus 77.5 GPa, Young's modulus 200 GPa, Poisson's ratio 0.29."]}, "run_times": {"this_calculation": ["PBE0 relaxation in a fixed cell for the elastic constants, 3 runs (80 atoms, 2×2×2 k-mesh, spin-polarised): from 3.3 min (2 steps) to 6.4 min (5 steps) on 32 vCPUs, summing to 15 min."]}}